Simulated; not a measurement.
{"formula": "YScCr2O6", "space_group": "R3", "property": "electronic permittivity and Born charges", "method": {"name": "HSE06 perturbation theory, with the ions held, on the structure from r²SCAN+U (U = 1 eV on Cr), in its magnetic order", "program": "dft", "known_error": "In our tests of HSE06 on 15 magnetic insulators, beside four in which it gave no value or didn't finish, the electronic permittivity was typically 6% from the measured one, and no crystal's mean error was much over 10%, except in two compounds of Eu, whose values were 20 and 51% too high."}, "notes": ["The indices and the reflectance, at normal incidence, hold well below the gap and above the vibrations, and the polarisability is by Clausius and Mossotti's relation. A single permittivity is a mean over directions, and the single index and the reflectance follow from the mean electronic permittivity. The principal indices are listed lowest first, and the birefringence is their spread.", "Tensors have x along a and y in the plane of a and b, and a Born tensor is that of the atom at its site's listed position, with a row for each direction of the field. An element's sites are numbered in the structure's order.", "The structure's stability wasn't tested in HSE06.", "The remaining notes are on the crystal's structure and ground state.", "In our tests on oxides, the gap in r²SCAN with a U missed measured ones by 0.5 eV on average, and was about as often too wide as too narrow.", "r²SCAN+U can choose the wrong magnetic order, or give one to a crystal that really has none."], "caution": "Some of these results are doubtful; see the notes after them.", "values": {"electronic_permittivity": 4.59, "refractive_index": 2.14, "principal_refractive_indices": [2.114, 2.157, 2.157], "birefringence": 0.043, "reflectance_below_the_gap": 0.132, "electronic_polarisability_Å3_per_formula_unit": 14.2, "electronic_permittivity_tensor": [[4.65, 0, 0], [0, 4.65, 0], [0, 0, 4.47]], "born_charges_e": [{"site": "Y", "mean": 3.9, "tensor": [[4.07, -0.09, 0], [0.09, 4.07, 0], [0, 0, 3.56]]}, {"site": "Sc", "mean": 3.75, "tensor": [[3.92, 0.03, 0], [-0.03, 3.92, 0], [0, 0, 3.42]]}, {"site": "Cr1", "mean": 3.32, "tensor": [[3.23, -0.2, 0], [0.2, 3.23, 0], [0, 0, 3.51]]}, {"site": "Cr2", "mean": 3.3, "tensor": [[3.4, 0.22, 0], [-0.22, 3.4, 0], [0, 0, 3.09]]}, {"site": "O1", "mean": -2.35, "tensor": [[-2.44, -0.2, 0.7], [-0.27, -2.37, -0.05], [0.8, -0.08, -2.25]]}, {"site": "O2", "mean": -2.41, "tensor": [[-2.74, -0.24, 0.42], [-0.19, -2.2, 0.58], [0.44, 0.66, -2.28]]}]}, "structure": {"cell": {"a": 5.29, "c": 13.541}, "sites": [["Y", "3a", 0, 0, 0], ["Sc", "3a", 0, 0, 0.4866], ["Cr", "3a", 0, 0, 0.2746], ["Cr", "3a", 0, 0, 0.7774], ["O", "9b", 0.0134, 0.3824, 0.5343], ["O", "9b", 0.0201, 0.607, 0.0373]], "relaxed_in": "r²SCAN+U (U = 1 eV on Cr)", "starting_structure": "a calculated one from the Alexandria database"}, "ground_state": {"method": "r²SCAN+U", "program": "dft", "energy_above_hull_meV_per_atom": 63, "magnetic_order": "antiferromagnetic"}, "notes_on_the_results": {"notes": ["Those differ slightly, which adds to the error of any difference between the runs, and can by itself fail a check.", "The field's k-mesh was a little too coarse. So HSE06's response is corrected by half of the change that PBEsol+U shows from that mesh to a converged one, since HSE06's electronic permittivity changed by about that share in our tests. Uncorrected, the mean electronic permittivity is 4.55."]}, "run_times": {"this_property": ["HSE06 single point (20 atoms, 16 k-points, spin-polarised): 28 s on 16 vCPUs (Intel Xeon).", "HSE06 DFPT permittivity and Born charges with their ground state (20 atoms, 16 k-points, spin-polarised): 14 min on 16 vCPUs (Intel Xeon).", "PBEsol+U single point (20 atoms, 49 k-points, spin-polarised): 16 s on 4 vCPUs (Intel Xeon).", "PBEsol+U single point (20 atoms, 196 k-points, spin-polarised): 17 s on 16 vCPUs (Intel Xeon).", "PBEsol+U single point with band energies, 3 runs (20 atoms, 196 k-points, spin-polarised): from 13 s (bands at 15 k-points) to 21 s (bands at 48 k-points) on 16 vCPUs (Intel Xeon), summing to 52 s.", "PBEsol+U DFPT permittivity and Born charges with their ground state (20 atoms, 16 k-points, spin-polarised): 51 s on 16 vCPUs (Intel Xeon).", "PBEsol+U DFPT permittivity and Born charges with their ground state (20 atoms, 64 k-points, further k-points of its own for the field's response, spin-polarised): 36 s on 16 vCPUs (Intel Xeon).", "Together these used 4.6 vCPU-hours."]}}